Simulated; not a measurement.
{"material": "amorphous Nb₃₅Ta₇Te₅₈ oxide", "nominal_atomic_percent": {"Nb": 10.9, "O": 68.85, "Ta": 2.18, "Te": 18.07}, "how_its_cells_were_made": "The learned potential PET-MAD-S 1.6 cooled 6 melts of about 100 atoms (starting temperature 3000 to 3700 K) at 66 to 82 K/ps, with its pressure corrected to DFT's, to 45% of their starting temperature, and then to 300 K in a few ps. VASP, in r²SCAN+rVV10 without spin, then relaxed each glass's atoms and volume at 0 K. Springs kept the hot anions from pairing. So fast a quench leaves more disorder than a real glass has, and the composition may really crystallise or unmix.", "cell": "Number 4 of 6. One cell's values scatter about the glass's.", "atoms_in_the_cell": {"Nb": 10, "O": 66, "Ta": 2, "Te": 18}, "structure": {"method": "A learned potential's quench, last relaxed in r²SCAN+rVV10 by our DFT code.", "cubic_cell_side_angstrom": 11.269, "positions_angstrom": {"Nb": [[6.5, 5.14, 7.11], [1.38, 4.75, 5.52], [3.66, 7.81, 6.69], [6.86, 4.67, 10.74], [6.83, 2.93, 3.01], [2.15, 6.97, 10.0], [1.45, 2.31, 0.56], [1.12, 5.89, 1.91], [0.09, 0.98, 9.02], [5.45, 9.57, 4.15]], "O": [[5.29, 5.72, 0.04], [0.7, 7.56, 3.11], [9.6, 1.16, 9.83], [7.7, 8.65, 8.18], [1.38, 9.13, 9.77], [3.08, 6.23, 1.95], [7.93, 5.71, 0.76], [3.97, 8.98, 5.16], [7.97, 6.4, 6.51], [10.02, 8.2, 7.11], [9.06, 7.97, 1.69], [0.61, 7.0, 8.75], [0.99, 7.0, 0.39], [0.89, 0.74, 11.03], [4.86, 0.29, 3.26], [2.28, 10.79, 2.96], [0.42, 3.13, 5.04], [6.16, 10.1, 10.0], [7.84, 1.28, 2.48], [5.01, 9.31, 7.67], [1.88, 0.42, 8.47], [9.74, 3.9, 8.18], [3.18, 1.82, 1.56], [2.3, 9.32, 7.22], [8.49, 3.59, 10.5], [8.15, 4.12, 3.28], [9.88, 10.57, 2.39], [8.34, 10.2, 0.22], [1.15, 4.21, 1.01], [4.98, 4.01, 7.62], [5.64, 6.13, 2.77], [10.33, 2.38, 1.0], [3.38, 7.47, 8.65], [6.47, 8.18, 4.52], [10.75, 10.47, 8.63], [9.99, 1.32, 4.11], [4.3, 8.82, 2.43], [6.23, 8.27, 0.75], [9.78, 8.28, 10.25], [3.13, 3.94, 5.73], [6.64, 3.28, 1.21], [3.51, 7.87, 11.25], [0.55, 2.85, 9.81], [5.22, 6.73, 6.88], [6.87, 1.98, 4.82], [9.54, 8.01, 4.53], [7.08, 10.02, 2.74], [4.41, 1.64, 6.08], [6.09, 4.86, 5.16], [2.49, 6.6, 5.92], [1.58, 5.01, 3.67], [1.01, 4.41, 7.45], [5.65, 3.32, 10.1], [10.37, 5.58, 2.17], [10.95, 1.75, 7.4], [2.1, 5.18, 9.83], [3.69, 10.62, 0.37], [8.5, 1.11, 6.83], [0.99, 1.93, 2.55], [6.93, 5.49, 9.04], [2.98, 2.65, 10.58], [6.36, 10.7, 5.49], [4.51, 1.35, 8.76], [7.54, 3.59, 7.0], [4.89, 3.47, 3.3], [11.18, 6.09, 5.48]], "Ta": [[4.72, 6.99, 1.25], [10.83, 8.61, 8.81]], "Te": [[2.72, 9.56, 1.49], [0.08, 4.57, 9.09], [4.59, 5.17, 4.09], [6.02, 8.48, 9.01], [9.94, 9.32, 0.81], [10.79, 2.83, 3.31], [6.46, 1.11, 6.44], [9.4, 2.8, 6.63], [8.26, 8.23, 6.24], [4.66, 1.79, 10.58], [6.45, 10.15, 0.75], [8.78, 1.92, 0.06], [8.62, 6.19, 2.45], [2.82, 10.09, 8.85], [8.57, 11.19, 3.6], [3.21, 1.16, 3.36], [3.59, 2.78, 7.34], [0.14, 7.86, 4.88]]}}, "density": {"method": "The volume that VASP's r²SCAN+rVV10 gave after the learned potential's quench.", "known_error": "It was 4% from the measured density (root mean square) in 45 oxide glasses and dense films.", "g_per_cm3": 5.39}, "thermal_conductivity": {"method": "Calculated by the harmonic theory of Allen and Feldman, in r²SCAN+rVV10 without spin, by our plane-wave PAW DFT code. That relaxed the cell's atoms again at its volume, to 0.003 eV/Å, and found its force constants by perturbation theory, at 500 eV and Γ. They were interpolated to 4×4×4 wavevectors, with the long-ranged forces of the Born charges. A mode's diffusivity sums its couplings to the others by the heat flux, and we gave that sum's delta function a Gaussian's standard deviation of 1 meV, which is four spacings of the lower half of the modes. The modes have Bose–Einstein statistics, and the structure is frozen at every temperature. Anharmonicity, the long free paths of sound waves, any electrons' heat and a film's interfaces are left out.", "known_error": "It usually reads low, and it failed its check on films. For about 55 bulk oxide glasses at room temperature, it gave a median 0.8 of the measured value, and 0.65 to 1.1 for eight in ten. About a quarter of those were measured as diffusivities, which we multiplied by our own heat capacities. For 19 oxide and nitride films the median was 0.8 too, but that range was 0.5 to 1.6, and it predicted the changes between one laboratory's films no better than assuming none. In–Zn and In–Ga–Zn oxides read 0.45 to 0.75, and no oxide of Hf or Zr could be checked. Other temperatures are nearly unchecked, and the cold values can be much lower still, as Si₃N₄'s was at 100 K.", "at_300_k_w_per_m_k": 0.628, "along_x_y_and_z_at_300_k_w_per_m_k": [0.621, 0.595, 0.667], "by_temperature_w_per_m_k": {"100 K": 0.347, "150 K": 0.459, "200 K": 0.536, "250 K": 0.589, "300 K": 0.628, "400 K": 0.677, "500 K": 0.705, "600 K": 0.722}}, "dielectric_response": {"method": "Perturbation theory in r²SCAN+rVV10 by our DFT code, on a shifted 2×2×2 mesh, with the ions' part from the harmonic modes at Γ. One soft mode can dominate that part in a cell.", "known_error": "These weren't themselves checked against measurements. In 356 oxide cells both constants were a median 2% above those of a method in VASP, whose static constant erred by about 25% against measured oxides. That one was 1.6 to 1.8 times too high for five of nine films with much La or Zr, and only 0.4 to 0.6 of the four highest measured constants, those of Nb₂O₅, SrTa₂O₆, LaLuO₃ and a bismuth borate.", "electronic_dielectric_constant": 4.73, "static_dielectric_constant": 28.5, "mean_born_charges_e": {"Nb": 6.86, "O": -2.46, "Ta": 6.45, "Te": 4.5}}, "run_times": ["r²SCAN+rVV10 relaxation, perturbation theory with a field and Allen–Feldman sums in our DFT code (96 atoms): 742 s on 16 vCPUs (AMD EPYC)."]}